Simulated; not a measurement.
{"formula": "Ti3Pt2Ga", "space_group": "P4/mmm", "property": "magnetic ground state among collinear orders", "method": {"name": "r²SCAN", "program": "dft", "known_error": "On metals with no moment on V to Ni or in an f shell in our tests, it told rightly whether a magnet has a net moment or is an antiferromagnet in 4 of 7, gave moments to 7 of 18 that have no magnetic order, and made weak magnets' moments several times too large. Its competing phases and elements may have used any of our builds. Put on one zero, their energies agreed within 0.13 meV per atom in nine of ten, but about one magnetic run in fifty ended in another state."}, "notes": ["The moments are spins alone, and a site's is that within a sphere whose radius is about 0.4 of its atom's shortest bond.", "A label such as Ti1 counts that element's sites, in the structure's order.", "The values with spin–orbit coupling rest on a further run, with no atom moved and the spins started along c. All the others leave it out.", "r²SCAN can give a metal moments that are too large, or that the real one lacks, and can choose the wrong order."], "caution": "Some of these results are doubtful; see the notes after them.", "values": {"magnetic_order": "antiferromagnetic", "kind_of_order_is_decided_in_this_method": false, "net_moment_μB_per_formula_unit": 0.0, "site_moments_μB": {"Ti1": [0.65, -0.65], "Ti2": [0.74, -0.74]}, "with_spin_orbit": {"sizes_of_spin_moments_μB": {"Ti": {"from": 0.62, "to": 0.77}}}, "without_it_on_the_same_k_points": {"sizes_of_spin_moments_μB": {"Ti": {"from": 0.62, "to": 0.77}}}, "list_of_orders": [{"order": "the ground state's order (spins opposed in none of the Ti1–Ti1 pairs at 2.82 Å, all of the Ti1–Ti2 pairs at 3.86 Å and all of the Ti2–Ti2 pairs at 3.93 Å)", "energy_meV_per_magnetic_atom": -8.0}, {"order": "spins opposed in none of the Ti1–Ti1 pairs at 2.82 Å, all of the Ti1–Ti2 pairs at 3.86 Å and none of the Ti2–Ti2 pairs at 3.93 Å", "energy_meV_per_magnetic_atom": -6.6}, {"order": "spins opposed in none of the Ti1–Ti1 pairs at 2.82 Å, half of the Ti1–Ti2 pairs at 3.86 Å and all of the Ti2–Ti2 pairs at 3.93 Å", "energy_meV_per_magnetic_atom": -1.7}, {"order": "parallel spins", "energy_meV_per_magnetic_atom": 0}]}, "structure": {"cell": {"a": 2.817, "c": 11.719}, "sites": [["Ti", "1a", 0, 0, 0], ["Ti", "2g", 0, 0, 0.3293], ["Pt", "2h", 0.5, 0.5, 0.1657], ["Ga", "1d", 0.5, 0.5, 0.5]], "relaxed_in": "r²SCAN", "starting_structure": "a calculated one from the Alexandria database"}, "ground_state": {"method": "r²SCAN", "program": "dft", "energy_above_hull_meV_per_atom": 30}, "notes_on_the_results": {"notes": ["By their coarse meshes of k-points, the list's energies can be several meV off.", "The magnetic order is undecided, since the lowest states are too close to rank with confidence. One of them has a net moment of 0.9 μB per formula unit, and the values are for another. Spins are parallel out to 2.82 Å, and opposed in all of the Ti1–Ti2 pairs at 3.86 Å and in none of the Ti1–Ti1 pairs at 3.98 Å. The spins form alternating (001) layers, 4.0 Å apart.", "This is the lowest state found from 15 collinear starts. The list's distances and energies, per Ti, are from rougher runs with fewer k-points, on the structure relaxed from parallel spins. With the two compared states relaxed and with the full k-points, this state lies 11.1 meV per Ti below parallel spins. The list leaves out further states, from +1.7 up."]}}